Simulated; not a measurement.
{"formula": "Mg2VO3", "space_group": "Immm", "property": "band gap and magnetic moments under pressure", "method": {"name": "r²SCAN+U (U = 1 eV on V), from cells of slightly less and more volume with the shape and atoms relaxed, at 0 K", "program": "dft", "known_error": "In our tests of r²SCAN on nine mostly stiff crystals without moments, the gap's dE/d ln V was on average 1.0 eV from the measured one and its dE/dP 7 meV per GPa, though a soft crystal's error per GPa can be many times that, and those tests say nothing of a magnet's slopes."}, "notes": ["The remaining notes are on the crystal's structure and ground state.", "In our tests on oxides, the gap in r²SCAN with a U missed measured ones by 0.5 eV on average, and was about as often too wide as too narrow.", "r²SCAN+U can choose the wrong magnetic order, or give one to a crystal that really has none."], "caution": "The crystal's structure or ground state is in some doubt; see the notes after the results.", "values": {"gap_slope_with_pressure_meV_per_GPa": 36.7, "gap_slope_with_log_volume_eV": -6.34, "least_direct_gap_slope_with_log_volume_eV": -6.5, "log_moment_slope_with_log_volume": 0.21, "hydrostatic_bulk_modulus_GPa": 173}, "structure": {"cell": {"a": 2.973, "b": 4.262, "c": 9.061}, "sites": [["Mg", "4i", 0, 0, 0.3336], ["V", "2a", 0, 0, 0], ["O", "2d", 0.5, 0, 0.5], ["O", "4j", 0.5, 0, 0.1734]], "relaxed_in": "r²SCAN+U (U = 1 eV on V)", "starting_structure": "a calculated one from the Open Quantum Materials Database"}, "ground_state": {"method": "r²SCAN+U", "program": "dft", "energy_above_hull_meV_per_atom": 5, "band_gap_eV": 2.56, "magnetic_order": "antiferromagnetic"}, "notes_on_the_results": {"notes": ["With 2% less and more volume (steps of 0.02 in ln V), and the shape and atoms relaxed, in the same magnetic order, the pressure changes by +3.60 and −3.31 GPa, which is a bulk modulus of 173 GPa. Each 1% of volume changes a by 0.36%, b by 0.34% and c by 0.30%.", "The r²SCAN+U gap changes by +129 meV when squeezed and by −125 meV when stretched, so dE/d ln V is −6.34 eV and dE/dP is 36.7 meV per GPa.", "The least direct gap changes by +132 meV when squeezed and by −128 meV when stretched, so its dE/d ln V is −6.50 eV and its dE/dP is 37.6 meV per GPa.", "The integral of the spin density's size, which is 0.48 μB per atom, changes by −0.43% when squeezed and by +0.41% when stretched, so d ln m/d ln V is 0.21.", "The remaining notes are on the crystal's structure and ground state.", "The lowest calculated mixture of competing phases rests on the fitted energy of V, with which that metal's compounds are usually off by 0.1 eV for each of its atoms, and seldom by over 0.3. Alloys and other metal-rich compounds of V are left out in r²SCAN+U, and one of them might lower the mixture."]}, "run_times": {"this_property": ["r²SCAN+U relaxation in a fixed cell, 7 runs (12 atoms, 7×7×7 k-mesh, spin-polarised): from 12 s (1 step) to 16 s (3 steps) on 16 vCPUs (AMD EPYC), summing to 96 s.", "r²SCAN+U single point with band energies, 3 runs (12 atoms, 7×7×7 k-mesh, bands at 77 k-points, spin-polarised): 7 to 8 s each on 16 vCPUs (AMD EPYC), summing to 22 s.", "Together these used 31 vCPU-minutes."]}}